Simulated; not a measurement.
{"material": "amorphous Si₁₇Sb₁₄Te₆₉", "family": "chalcogenide glasses", "design": {"Ge": 0, "As": 0, "Sb": 14, "Si": 17, "Ga": 0, "chalcogens": {"Te": 100}}, "nominal_atomic_percent": {"Si": 17, "Sb": 14, "Te": 69.0}, "method": "A learned potential (a NEP fitted to r²SCAN-D3) cooled 16 melts of about 400 atoms from 1400 K at 0.5 K/ps in LAMMPS. The melts were cooled under 0.1 GPa, which was then released. The densities and neighbours are the potential's, at 300 K, over the 16 that stayed amorphous. The mean coordination counts an atom's neighbours, which lie within 1.18 times the sum of the covalent radii. The neighbours are counted in the same way. The rest are means over small cells, which the potential quenched faster. r²SCAN-D3 in the DFT code relaxed the atoms without spin, in a cell whose volume the potential had set, and HSE06 was run on the result. A gap lies between a cell's highest filled and lowest empty levels at Γ. The gap without tail states leaves about four orbitals per hundred atoms out of each band. The formation energy is from the elements' crystals, with no correction. The quench is many orders of magnitude faster than any real melt's, and the glass has no hydrogen or pores, so a deposited film may be denser or lighter. This composition may crystallise or unmix when it is really melted. In tests r²SCAN-D3 lowered the potential's resting cells by 20 to 75 meV/atom, so the potential's structures are approximate. No glass with Sb and without Ge was compared with measurements. In such selenides this potential has given Sb four Se at 2.72 Å, where measured Ge–Ga–Sb–Se glasses have three at 2.58 Å, so this network may be its artefact.", "check_against_measurements": {"summary": "This method's density was compared with 44 bulk chalcogenide glasses. It was 5% low on average and 12% low at worst, and a change between any two was off by 4.4% (root mean square). Between like glasses of one series it did no better than keeping the volume of an atom constant. The error follows the composition, for a reason that is unchecked. Ge–As–Se glasses with at most 25% Ge and at least 60% Se were 6 to 10% too light and GeS₂ 12%, while selenides with 33 to 40% Ge were within 2%, glasses with Ga within about 3%, and tellurides 0 to 5% too light. The number density is the same quantity over the known mean mass, so it has the same errors. No deposited film was compared, and nor was any gap, formation energy or coordination number.", "properties": {"density": {"bar": "met", "least_change_taken_as_resolved": "13%"}, "number density": {"bar": "met", "least_change_taken_as_resolved": "13%"}}}, "density_g_per_cm3": {"mean": 5.039, "standard_error": 0.009}, "atoms_per_nm3": {"mean": 27.618, "standard_error": 0.049}, "mean_coordination": {"mean": 2.656, "standard_error": 0.006}, "formation_energy_ev_per_atom": {"mean": 0.02, "standard_error": 0.004}, "r2scan_gap_ev": {"mean": 0.583, "standard_error": 0.119}, "r2scan_gap_without_tail_states_ev": {"mean": 1.177, "standard_error": 0.014}, "hse06_gap_ev": {"mean": 0.854, "standard_error": 0.152}, "hse06_gap_without_tail_states_ev": {"mean": 1.536, "standard_error": 0.018}, "each_glass_density_g_per_cm3": [5.082, 5.026, 5.092, 4.983, 5.026, 5.016, 5.037, 5.064, 4.983, 5.058, 5.04, 4.991, 5.049, 5.07, 5.085, 5.015], "neighbours": {"Sb": {"Sb": {"number": 0.029, "distance_angstrom": 3.017}, "Si": {"number": 0.025, "distance_angstrom": 2.653}, "Te": {"number": 3.475, "distance_angstrom": 2.935}}, "Si": {"Sb": {"number": 0.02, "distance_angstrom": 2.653}, "Si": {"number": 0.335, "distance_angstrom": 2.352}, "Te": {"number": 3.645, "distance_angstrom": 2.541}}, "Te": {"Sb": {"number": 0.705, "distance_angstrom": 2.935}, "Si": {"number": 0.898, "distance_angstrom": 2.541}, "Te": {"number": 0.545, "distance_angstrom": 2.89}}}, "small_cells": {"asked": 6, "relaxed": 6, "with_hse06": 6, "whose_relaxation_ended_early": 0, "with_crystalline_order": 0}, "run_times": ["a learned potential's quench at 0.5 K/ps in LAMMPS, 4 melts to a run, 4 runs (400 atoms): 5,783 to 5,879 s each on 4 vCPUs (AMD EPYC).", "a learned potential's quench of 6 small cells in LAMMPS (83 atoms): 315 s on 4 vCPUs (AMD EPYC).", "r²SCAN-D3 relaxation, 6 runs (76 to 83 atoms): 145 to 356 s each on 16 vCPUs (AMD EPYC).", "r²SCAN-D3 single point, 6 runs (76 to 83 atoms): 10 to 16 s each on 16 vCPUs (AMD EPYC).", "HSE06 single point, 6 runs (76 to 83 atoms): 30 to 55 s each on 16 vCPUs (AMD EPYC)."]}